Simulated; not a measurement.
{"formula": "KAg2AsCl6", "space_group": "R3", "property": "band gap", "method": {"name": "HSE06, without phonons or spin–orbit coupling, but for the values that name the coupling", "program": "dft", "known_error": "In our tests on 80 compounds of Cu or Ag, HSE06 missed the measured gap by 0.35 eV on average, and was usually too narrow."}, "notes": ["Coordinates of k are in the reciprocal axes of the conventional cell."], "caution": "The crystal's structure or ground state is in some doubt; see the notes after the results.", "values": {"band_gap_eV": 3.96, "gap_type": "direct", "valence_top_at": "Γ", "conduction_bottom_at": "Γ", "least_direct_gap_eV": 3.96, "band_gap_with_spin_orbit_eV": 3.88}, "structure": {"cell": {"a": 6.933, "c": 18.473}, "sites": [["K", "3a", 0, 0, 0], ["Ag", "3a", 0, 0, 0.1907], ["Ag", "3a", 0, 0, 0.7309], ["As", "3a", 0, 0, 0.5277], ["Cl", "9b", 0.0212, 0.3472, 0.1145], ["Cl", "9b", 0.0865, 0.722, 0.2726]], "relaxed_in": "r²SCAN+rVV10", "starting_structure": "a calculated one from the Alexandria database"}, "ground_state": {"method": "r²SCAN+rVV10", "program": "dft", "energy_above_hull_meV_per_atom": 62, "band_gap_eV": 2.92, "magnetic_order": "none"}, "notes_on_the_results": {"notes": ["The valence bands are as high at the zone-boundary point k = (0, 0.5, 1), to within 0.01 eV.", "The gap with spin–orbit coupling is HSE06's, less the 0.08 eV that the coupling takes from the gap in r²SCAN on this structure.", "The remaining notes are on the crystal's structure and ground state.", "The crystal's relaxation moved far from the starting structure."]}, "run_times": {"this_property": ["HSE06 single point with band energies (10 atoms, 50 k-points, bands at 2 k-points): 21 s on 16 vCPUs (Intel Xeon).", "r²SCAN single point, 2 runs (10 atoms): 5 s (50 k-points) and 21 s (162 k-points) on 4 vCPUs.", "r²SCAN single point with band energies, 2 runs (10 atoms, 50 k-points): 11 s (bands at 10 k-points) and 22 s (bands at 40 k-points) on 4 vCPUs (Intel Xeon).", "r²SCAN+SOC single point with band energies (10 atoms, 50 k-points, with a search for the band edges over many further k-points): 13 s on 16 vCPUs (AMD EPYC).", "Together these used 13 vCPU-minutes.", "Of these, the runs added for a study of the band edges with spin–orbit coupling (methods run: r²SCAN, r²SCAN+SOC) used 7.4 vCPU-minutes.", "A calculation may also rest on runs that weren't added for it."]}}